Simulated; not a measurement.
{"film": "amorphous In–Ga–Zn oxide (In:Ga:Zn = 10:1:1)", "defect": "one added H", "method": "Plane-wave PAW DFT in VASP 6.6.1, with the potentials In_d, Ga_d_GW, Zn, O and H, at 450 eV, in a periodic amorphous cell of about 72 metal atoms, made self-consistent at the one k-point (¼, ¼, ¼). Each run begins with a rough one in PBEsol, which in a charged cell gives a BRMIX warning, as it starts from neutral atoms. Every run is a single point at a structure that r²SCAN relaxed in our DFT code, in a cell that a learned potential had quenched. A defect's structure is a minimum from a search about one site. It needn't be the lowest there, nor its charge the stable one. The cell has one defect for about 100 O, and a uniform background cancels any charge. Its O are matched to the perfect film's by the least movement, which also names any vacant site, and a distance from the defect is from the nearest of that site and its H. The O K edge is the absorption of X-rays by one O's 1s electron, in the dipole approximation, as the mean of three polarisations. The cell is made self-consistent, without spin, with a whole 1s electron or half of one taken from that O and from the cell, in the meta-GGA r²SCAN or LAK. With that density held, the empty levels are found at four special k-points. A line's energy is its level, plus the cost in total energy of the whole hole in the same functional, plus one constant for each method, which puts crystalline ZnO's highest peak at 537.6 eV, the median of seven published spectra, which span 1.1 eV. Lines are Gaussians, 1 eV wide at half height, and there are no vibrations or excitations of a second electron. Everything is for 528 to 548 eV. The edge is where the cross-section first reaches 0.25 Mb, the mean energy is weighted by it, and a peak is a maximum that stands out by 3% of the highest. An initial-state shift is the depth of r²SCAN's 1s level with no hole, less the mean in the perfect cell. For that, the levels of the half of the atoms that lie furthest from the defect are aligned with the perfect cell's. The O is the hydroxyl's, or at a vacancy the one within 4 Å whose level the vacancy changes most, up or down. It's compared with the O at the same site of the perfect film. A film's spectrum would be the mean over all its O. The initial-state shifts aren't corrected for the charged defect's periodic images or background. In, Ga and Zn count as bonded to O within 2.65, 2.35 and 2.5 Å, and to H within 2.45, 2.2 and 2.25, and H to O within 1.3.", "film's_making": "The film is modelled by 7 cubic, periodic and stoichiometric cells of 177 atoms, with no surface and no hydrogen of their own. A learned potential cooled each from a melt, at 30 K/ps from 1,900 to 700 K, at no pressure. Most compositions were cooled more slowly, but those like this one then tend to crystallise. 1 more of this film's cells was dropped for beginning to crystallise. r²SCAN relaxed the cells to zero pressure, though a cube keeps a shear stress of about 1 GPa, and aged them: it put a vacancy (neutral, and +2) or a proton at each O, or a hydride beside each metal atom, relaxed, undid that and relaxed again, and kept any form that was over 0.04 eV lower with no O–O or metal–metal bond. A wider search can still find lower ones. A sputtered or ALD film isn't made so, and its structure may differ.", "known_errors": "At three sites in r²SCAN with a whole hole, a 3×3×3 mesh in place of the four k-points changed the cross-section by 1% on average, and moved the edge and peaks by at most 0.1 eV, though a faint peak can come or go. No larger cell was tried, and no second code has repeated a spectrum.", "lab_check": "Six measured peaks of crystalline β-Ga₂O₃, In₂O₃ and Mg(OH)₂ were compared with our nearest ones. On the scale that we had fixed beforehand, from the highest peaks of ZnO and MgO, r²SCAN's with a whole hole were 1.0 eV off on average, or 30% of the peaks' spacing, which misses our bar of 15%. That matched different peaks of MgO, so after seeing the spectra we set the scale here on ZnO alone. On it the miss is 0.5 eV (15%) with a whole hole in either functional, which is no fresh test. Half a hole does as well on the oxides, but gives no separate first peak in the hydroxide. The heights weren't checked, and we found no measured spectrum of a film like these or of a defect.", "series": "O K edges: added H atoms in amorphous In–Ga–Zn oxide (In:Ga:Zn = 10:1:1)", "cell": {"name": "cell 4, site 123", "atoms_with_no_defect": "In60 Ga6 Zn6 O105", "side_Å": 13.36, "film's_density_g/cm³": 6.57}, "charge": "+1", "hydrogen_is": "a hydroxyl", "atoms_within_4_Å_of_the_defect_or_described_below,_by_their_numbers_in_this_cell,_xyz_in_Å": "H 177: 0.00 0.00 0.00; O 121: 0.26 0.31 0.92; O 173: -0.24 -0.75 -1.43; O 123: -1.77 1.86 -0.45; In 3: -0.70 2.10 1.51; In 41: 2.52 0.40 1.02; In 27: -1.15 -2.49 -0.56; In 18: -1.08 0.80 -2.50; O 99: 2.53 -1.35 -0.18; In 58: -0.11 -1.23 2.61; O 131: 0.06 -2.75 1.13; In 29: 1.74 -1.15 -2.18; O 113: -2.96 -1.37 -0.07; O 137: 2.38 2.47 0.66; O 133: 1.86 -0.24 2.99; In 28: -3.55 0.62 -0.49; O 109: 2.62 0.65 -2.46; O 77: -0.67 0.49 3.59", "O": "atom 121", "is": "a hydroxyl's O", "neighbours_(and_how_many_O_each_metal_has)": "In at 2.12 Å (6 O), In at 2.27 Å (5 O), In at 2.31 Å (6 O); H at 1.002 Å", "from_the_defect_Å": 1.0, "in_the_perfect_film": "In at 2.04 Å (5 O), In at 2.14 Å (5 O), In at 2.17 Å (6 O)", "moved_from_there_Å": 0.04, "initial-state_shift_in_r²SCAN_eV": 1.02, "of_which_the_change_from_the_perfect_film_eV": 1.5, "absorption_in_the_perfect_film": {"cross-section_in_Mb_at_every_0.5_eV_from_528_eV": {"r²SCAN, whole hole": "0.00 0.00 0.00 0.02 0.06 0.14 0.30 0.60 0.95 1.08 0.88 0.65 0.56 0.54 0.48 0.41 0.39 0.41 0.45 0.54 0.56 0.56 0.60 0.60 0.65 0.76 0.69 0.53 0.50 0.52 0.47 0.43 0.42 0.39 0.35 0.33 0.33 0.36 0.38 0.38 0.34", "r²SCAN, half a hole": "0.00 0.00 0.02 0.05 0.10 0.19 0.34 0.57 0.88 1.12 1.09 0.95 0.77 0.64 0.55 0.49 0.48 0.49 0.54 0.58 0.60 0.65 0.65 0.66 0.80 0.91 0.79 0.67 0.66 0.62 0.56 0.54 0.51 0.46 0.41 0.39 0.40 0.43 0.43 0.41 0.39", "LAK, whole hole": "0.00 0.00 0.00 0.02 0.07 0.15 0.32 0.64 0.95 1.02 0.82 0.63 0.57 0.55 0.46 0.39 0.37 0.38 0.43 0.53 0.56 0.53 0.56 0.57 0.61 0.72 0.69 0.54 0.50 0.52 0.47 0.43 0.41 0.38 0.35 0.33 0.33 0.36 0.37 0.36 0.33"}, "peaks_in_eV_(and_Mb)": {"r²SCAN, whole hole": "532.4 (1.08), 540.6 (0.76), 547.1 (0.39)", "r²SCAN, half a hole": "532.6 (1.14), 540.5 (0.91), 546.8 (0.44)", "LAK, whole hole": "532.3 (1.03), 540.7 (0.73), 547.0 (0.37)"}, "edge_eV": {"r²SCAN, whole hole": 530.88, "r²SCAN, half a hole": 530.73, "LAK, whole hole": 530.83}, "mean_energy_eV": {"r²SCAN, whole hole": 538.39, "r²SCAN, half a hole": 538.44, "LAK, whole hole": 538.38}}, "absorption_with_the_defect": {"cross-section_in_Mb_at_every_0.5_eV_from_528_eV": {"r²SCAN, whole hole": "0.00 0.00 0.00 0.00 0.00 0.00 0.00 0.01 0.03 0.10 0.25 0.52 0.80 0.83 0.64 0.49 0.49 0.59 0.64 0.63 0.70 1.04 1.36 1.22 0.98 0.92 0.90 0.75 0.62 0.62 0.57 0.48 0.45 0.43 0.41 0.36 0.32 0.29 0.29 0.31 0.34", "r²SCAN, half a hole": "0.00 0.00 0.00 0.00 0.00 0.00 0.01 0.02 0.06 0.14 0.28 0.50 0.77 0.89 0.76 0.62 0.54 0.50 0.49 0.47 0.49 0.54 0.74 0.97 1.09 1.28 1.44 1.28 1.04 0.91 0.77 0.69 0.66 0.62 0.56 0.48 0.40 0.36 0.35 0.36 0.41", "LAK, whole hole": "0.00 0.00 0.00 0.00 0.00 0.00 0.00 0.01 0.03 0.09 0.23 0.48 0.77 0.83 0.67 0.52 0.52 0.62 0.66 0.63 0.70 1.03 1.33 1.16 0.91 0.82 0.82 0.73 0.60 0.59 0.60 0.51 0.45 0.44 0.43 0.38 0.33 0.30 0.29 0.31 0.33"}, "peaks_in_eV_(and_Mb)": {"r²SCAN, whole hole": "534.3 (0.86), 539.1 (1.37)", "r²SCAN, half a hole": "534.4 (0.89), 541.0 (1.44)", "LAK, whole hole": "534.3 (0.84), 539.0 (1.33)"}, "edge_eV": {"r²SCAN, whole hole": 533.0, "r²SCAN, half a hole": 532.92, "LAK, whole hole": 533.06}, "mean_energy_eV": {"r²SCAN, whole hole": 539.62, "r²SCAN, half a hole": 540.13, "LAK, whole hole": 539.63}}, "change_from_the_perfect_film_eV": {"edge": {"r²SCAN, whole hole": 2.12, "r²SCAN, half a hole": 2.19, "LAK, whole hole": 2.23}, "mean energy": {"r²SCAN, whole hole": 1.22, "r²SCAN, half a hole": 1.69, "LAK, whole hole": 1.26}}, "run_times": ["r²SCAN ground state, with core levels and field gradients, in VASP, 2 runs (177 to 178 atoms): 537 to 661 s each on 16 vCPUs (Intel Xeon).", "r²SCAN single point with a core hole, and its absorption at that density, in VASP, 2 runs (177 to 178 atoms): 2,467 to 2,941 s each on 16 vCPUs (AMD EPYC).", "r²SCAN single point with half a core hole, and its absorption at that density, in VASP, 2 runs (177 to 178 atoms): 2,108 to 2,738 s each on 16 vCPUs (AMD EPYC, Intel Xeon).", "LAK single point with a core hole, and its absorption at that density, in VASP, 2 runs (177 to 178 atoms): 2,729 to 2,779 s each on 16 vCPUs (AMD EPYC).", "LAK ground state, with core levels and field gradients, in VASP, 2 runs (177 to 178 atoms): 707 to 1,038 s each on 16 vCPUs (AMD EPYC, Intel Xeon)."]}